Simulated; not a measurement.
{"material": "amorphous Si₇₃C₂₇ at 2.199 g/cm³", "nominal_atomic_percent": {"C": 27.0, "Si": 73.0}, "how_its_cells_were_made": "Learned potentials (NEPs) cooled 6 melts of about 100 atoms (starting temperature 2800 to 3400 K) at 6.2 to 110 K/ps, at the stated density. Of several coolings of each, the amorphous one of lowest energy was annealed by the learned potential PET-MAD. The amorphous ones were 6 from the NEP fitted to PBEsol. VASP, in r²SCAN+rVV10 without spin, then relaxed each glass's atoms at 0 K. Springs hindered gas molecules from forming while it was hot. The density is an input. So fast a quench leaves far more dangling bonds than a real film has, and the composition may really crystallise or unmix.", "cells": 6, "density": {"method": "It's an input.", "g_per_cm3": 2.2}, "pressure": {"method": "The static pressure at that density, in r²SCAN+rVV10 by our DFT code.", "known_error": "It was within 1.5 GPa of VASP's in 19 films. It depends on the quench, and isn't a prediction of a deposited film's stress.", "gpa": -5.5}, "thermal_conductivity": {"method": "Calculated by the harmonic theory of Allen and Feldman, in r²SCAN+rVV10 without spin, by our plane-wave PAW DFT code. That relaxed each cell's atoms again at its volume, to 0.003 eV/Å, and found its force constants by perturbation theory, at 500 eV and the k-point (¼, ¼, ¼). They were interpolated to 4×4×4 wavevectors, with the long-ranged forces of the Born charges. Those forces are left out in cells 1, 2, 3, 5 and 6, where the filled and empty levels at that k-point, which may be a defect's, lie within 0.5 eV, and the levels there are smeared by 0.05 eV. A mode's diffusivity sums its couplings to the others by the heat flux, and we gave that sum's delta function a Gaussian's standard deviation of 1.2 to 1.3 meV, which is four spacings of the lower half of the modes. The modes have Bose–Einstein statistics, and the structure is frozen at every temperature. Anharmonicity, the long free paths of sound waves, any electrons' heat and a film's interfaces are left out.", "known_error": "It failed its check, and can read far too low. For 17 films of silicon nitride, silicon and carbon at room temperature, it gave a median 0.7 of the measured value, and 0.4 to 1.0 for eight in ten. It told them apart no better than one constant does. Hydrogenated silicon came out at a third of the measured value, and a bulk diamond-like carbon at under a tenth. Three carbon films read 0.8 to 1.5 at room temperature, and 0.4 to 0.9 at 100 K.", "numerical_tests": "In tests on ten networks' cells, more k-points moved the value at 300 K by 1% or less, and the Born charges' forces by up to 3%. Twice the atoms raised silicon's by 11%. VASP's force constants, with our own sum, agreed within about 1% in one cell.", "cautions": ["Some of these results are doubtful; see the notes after them."], "at_300_k_w_per_m_k": 0.663, "its_standard_error_over_the_cells": 0.01, "by_cell_at_300_k_w_per_m_k": {"1": 0.712, "2": 0.67, "3": 0.625, "4": 0.646, "5": 0.66, "6": 0.665}, "thermal_diffusivity_at_300_k_mm2_per_s": 0.4, "by_temperature_w_per_m_k": {"100 K": 0.346, "150 K": 0.489, "200 K": 0.575, "250 K": 0.629, "300 K": 0.663, "400 K": 0.702, "500 K": 0.722, "600 K": 0.734}, "notes_on_the_results": {"cautions": ["In cells 1, 2, 4, 5 and 6, halving or doubling the Gaussian changes the value at 100 K by 12 to 15%."]}}, "minimum_thermal_conductivity": {"method": "Cahill and Pohl's formula, for comparison, with the speeds of sound from Voigt's averages of VASP's r²SCAN+rVV10 elastic constants. For those a learned potential proposed how the ions follow a strain.", "known_error": "For 17 films, the value at 300 K was a median 0.75 of the measured one, and 0.55 to 1.5 for eight in ten. It told them apart no better than one constant does.", "longitudinal_and_transverse_speeds_km_per_s": [7.66, 4.81], "at_300_k_w_per_m_k": 1.1, "at_high_temperature_w_per_m_k": 1.4}, "thermodynamics": {"method": "Our harmonic sums over the same r²SCAN+rVV10 modes of our DFT code, at constant volume.", "known_error": "They weren't checked against measurements. They leave out anharmonicity, expansion, the glass transition and the configurational entropy.", "heat_capacity_j_per_g_k": {"100 K": 0.251, "150 K": 0.428, "200 K": 0.569, "250 K": 0.675, "300 K": 0.753, "400 K": 0.856, "500 K": 0.916, "600 K": 0.953}, "vibrational_entropy_at_300_k_j_per_k_and_mole_of_atoms": 16.0, "zero_point_energy_mev_per_atom": 76.8}, "vibrations": {"method": "Our sums over the same harmonic r²SCAN+rVV10 modes and Allen–Feldman diffusivities of our DFT code, with the cells pooled. A participation ratio is 1 where all atoms share a mode's energy equally.", "known_error": "They weren't checked against measurements. In four cells of various glasses, VASP's wavenumbers agreed within about 5 cm⁻¹ (root mean square). So small a cell describes the lowest band poorly, and overstates a localised mode's participation ratio.", "columns": ["per cent of the modes", "their mean diffusivity in mm²/s", "per cent of the conductivity at 300 K", "their mean participation ratio at Γ", "per cent of the infrared intensity at Γ, by the Born charges of cell 4"], "by_wavenumber_per_cm": {"0 to 100": [2.4, 1.842, 15.5, 0.26, 0.5], "100 to 200": [15.5, 0.588, 30.4, 0.37, 1.6], "200 to 300": [18.2, 0.475, 26.7, 0.44, 2.1], "300 to 400": [18.1, 0.356, 17.9, 0.43, 3.4], "400 to 500": [16.3, 0.188, 7.5, 0.32, 3.6], "500 to 600": [7.2, 0.062, 0.9, 0.13, 6.5], "600 to 700": [7.8, 0.039, 0.5, 0.08, 23.6], "700 to 800": [8.5, 0.045, 0.5, 0.09, 41.8], "800 to 900": [4.5, 0.023, 0.1, 0.05, 15.4], "900 to 1000": [1.4, 0.008, 0.0, 0.02, 1.4], "1000 to 1100": [0.1, 0.0, 0.0, 0.02, 0.0]}}, "notes_on_the_results": {"remarks": ["The cells that count have small voids, as 4% of their volume lies over 2.5 Å from any atom."]}, "run_times": ["r²SCAN+rVV10 relaxation, perturbation theory and Allen–Feldman sums in our DFT code, 5 runs (100 atoms): 460 to 752 s each on 16 vCPUs (AMD EPYC).", "r²SCAN+rVV10 relaxation, perturbation theory with a field and Allen–Feldman sums in our DFT code (100 atoms): 854 s on 16 vCPUs (AMD EPYC)."]}